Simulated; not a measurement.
{"formula": "BaSrNbWO6", "space_group": "F-43m", "property": "band gap and magnetic moments under pressure", "method": {"name": "r²SCAN+U (U = 3 eV on W), from cells of slightly less and more volume with the shape and atoms relaxed, at 0 K", "program": "dft", "known_error": "In our tests of r²SCAN on nine mostly stiff crystals without moments, the gap's dE/d ln V was on average 1.0 eV from the measured one and its dE/dP 7 meV per GPa, though a soft crystal's error per GPa can be many times that, and those tests say nothing of a magnet's slopes."}, "notes": ["The slopes leave out spin–orbit coupling, which can change them.", "The remaining notes are on the crystal's structure and ground state.", "The gap in r²SCAN+U may be too narrow, but a U on Mo or W can also open a gap in a crystal that is really a metal.", "The magnetic orders were compared without spin–orbit coupling, which is strong on W, and can change which is lowest.", "r²SCAN+U can choose the wrong magnetic order, or give one to a crystal that really has none."], "caution": "Some of these results are doubtful; see the notes after them.", "values": {"gap_slope_with_pressure_meV_per_GPa": -29.5, "gap_slope_with_log_volume_eV": 5.13, "least_direct_gap_slope_with_log_volume_eV": 3.86, "log_moment_slope_with_log_volume": 0.52, "hydrostatic_bulk_modulus_GPa": 174}, "structure": {"cell": {"a": 8.157}, "sites": [["Ba", "4a", 0, 0, 0], ["Sr", "4b", 0.5, 0.5, 0.5], ["Nb", "4c", 0.25, 0.25, 0.25], ["W", "4d", 0.75, 0.75, 0.75], ["O", "24g", 0.0058, 0.25, 0.25]], "relaxed_in": "r²SCAN+U (U = 3 eV on W)", "starting_structure": "a calculated one from the Materials Project"}, "ground_state": {"method": "r²SCAN+U", "program": "dft", "energy_above_hull_meV_per_atom": 55, "band_gap_eV": 0.67, "band_gap_with_spin_orbit_eV": 0.68, "magnetic_order": "antiferromagnetic"}, "notes_on_the_results": {"notes": ["With 2% less and more volume (steps of 0.02 in ln V), and the shape and atoms relaxed, in the same magnetic order, the pressure changes by +3.64 and −3.32 GPa, which is a bulk modulus of 174 GPa.", "The r²SCAN+U gap changes by −104 meV when squeezed and by +102 meV when stretched, so dE/d ln V is 5.13 eV and dE/dP is −29.5 meV per GPa.", "The least direct gap changes by −78 meV when squeezed and by +77 meV when stretched, so its dE/d ln V is 3.86 eV and its dE/dP is −22.2 meV per GPa.", "The integral of the spin density's size, which is 0.28 μB per atom, changes by −1.06% when squeezed and by +1.02% when stretched, so d ln m/d ln V is 0.52.", "Its elastic constants didn't settle whether the structure is mechanically stable, and these results are for it with its symmetry kept.", "The remaining notes are on the crystal's structure and ground state.", "The lowest calculated mixture of competing phases rests on the fitted energy of W, with which that metal's compounds are usually off by 0.1 eV for each of its atoms, and seldom by over 0.3. Alloys and other metal-rich compounds of W are left out in r²SCAN+U, and one of them might lower the mixture."]}, "run_times": {"this_property": ["r²SCAN+U relaxation in a fixed cell, 5 runs (20 atoms, 150 k-points, spin-polarised): from 16 s (2 steps) to 29 s (3 steps) on 16 vCPUs (AMD EPYC), summing to 1.7 min.", "r²SCAN+U single point with band energies, 3 runs (20 atoms, 150 k-points, bands at 17 k-points, spin-polarised): 13 to 19 s each on 16 vCPUs (AMD EPYC), summing to 48 s.", "Together these used 41 vCPU-minutes."]}}